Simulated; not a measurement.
{"material": "amorphous Ca₀.₆Er₀.₄O₁.₀₃N₀.₁₁ on 4H-SiC", "family": "amorphous insulators on GaN and silicon carbide", "design": {"channel": "4H-SiC", "host": "Ca", "guest": "Er", "share": 0.4, "nitrogen": 0.1}, "what": "one cell of amorphous Ca₀.₆Er₀.₄O₁.₀₃N₀.₁₁", "formula": "Ca30Er20N6O51", "method": "Quenched from the melt with the learned potential PET-MAD, which also gave the vibrations, and relaxed with its cell in r²SCAN (our DFT code). The gap with vibrations is from one snapshot, so its difference from the gap at rest is noisy. A gap is at Γ. It passes over one filled level for every 20 anions, and up to as many empty ones that are spread over fewer than ten atoms. The optical permittivity is from r²SCAN in VASP.", "check_against_measurements": {"summary": "Barriers for holes were compared with 18 photoemission values from three groups, mostly of simple oxides on GaN. A change of insulator within one group's values was 0.63 eV off, against 1.03 eV for predicting no change, but among the metal oxides alone it was hardly better than predicting no change. Barriers for electrons failed the same check (1.6 eV off, no better than no change), and oxynitrides, the interface's own dipole and the other properties are unchecked.", "properties": {"barrier for holes": {"bar": "missed, with an error in a change of 0.63 eV, where 0.5 was allowed and predicting no change gives 1.03", "least_change_taken_as_resolved": "0.65 eV"}}, "failed": {"barrier for electrons": "an error in a change of 1.63 eV, against a bar of 0.50 and 1.60 for predicting no change"}}, "known_limit": "Against 12 measured cases on GaN and SiC, ten of this method's conduction edges were within about 0.8 eV, as often high as low. MgO's was about 3 eV too low, and that of an oxide of Al and Ti 1.5 eV too high. So a change in the barrier for electrons between insulators was no better than predicting none. Where our DFT code holds a lanthanide's 4f shell in the core, it uses pslibrary's PAW files with an added f projector. That projector was set by agreement with VASP, so a repeat in VASP isn't wholly independent.", "caveats": ["The learned potential treated Er as Y. DFT has Er with its 4f shell in the core, so the edges leave out any 4f levels.", "By our own rule, a cell is partly crystallised if its cations' strongest Bragg peak is over half a perfect crystal's. Glassy ones have 0.15 to 0.4 of it, and some lie between.", "The hybrid's gaps of these glasses can miss those of real films by about 2 eV either way. Silica's is 9.9 eV against a measured 8.9 (Afanas'ev and Stesmans, 2000), and MgO's barriers on GaN are 2.3 eV for holes and 0.1 for electrons, against a measured 1.2 and 2.8 (Supardan and colleagues, 2019)."], "quench_ps": 14.1, "partly_crystallised": false, "density_g_cm3": 5.267, "optical_permittivity_zz": 3.684, "gap_ev": {"r2scan": 2.323, "hse06": 3.106, "dielectric_dependent_pbe0": 3.988, "dielectric_dependent_pbe0_with_vibrations": 3.626}, "cations": {"Ca": {"anions_around": 5.2, "median_bond_angstrom": 2.349}, "Er": {"anions_around": 5.5, "median_bond_angstrom": 2.254}}, "largest_force_left_ev_angstrom": 0.033, "structure_from_learned_potential": {"lattice_angstrom": [[12.063, 0.0, 0.0], [0.0, 12.063, 0.0], [0.0, 0.0, 12.063]], "sites_fractional": [["Ca", 0.3553, 0.0066, 0.3343], ["O", 0.1224, 0.0176, 0.0084], ["O", 0.4564, 0.0211, 0.1705], ["Ca", 0.7711, 0.0053, 0.3547], ["Er", 0.8302, 0.4981, 0.0399], ["O", 0.8418, 0.6842, 0.9947], ["O", 0.3147, 0.8495, 0.0461], ["Er", 0.5967, 0.4978, 0.8238], ["O", 0.0446, 0.208, 0.8082], ["O", 0.8801, 0.7004, 0.6284], ["O", 0.4229, 0.7038, 0.8381], ["O", 0.7434, 0.4307, 0.754], ["O", 0.8395, 0.9161, 0.7832], ["O", 0.1991, 0.6406, 0.1422], ["Ca", 0.4755, 0.8087, 0.1764], ["Ca", 0.1382, 0.5086, 0.8123], ["Er", 0.5864, 0.5034, 0.1685], ["Er", 0.6126, 0.0788, 0.5937], ["Ca", 0.6426, 0.6975, 0.9899], ["Ca", 0.7513, 0.5689, 0.6096], ["O", 0.1529, 0.6284, 0.6012], ["Ca", 0.8551, 0.7754, 0.1604], ["Ca", 0.6833, 0.9848, 0.8537], ["Er", 0.4305, 0.8728, 0.8909], ["Er", 0.6424, 0.9948, 0.1318], ["Er", 0.6742, 0.2925, 0.365], ["O", 0.7462, 0.1617, 0.4798], ["Ca", 0.2954, 0.6935, 0.4574], ["N", 0.4928, 0.3427, 0.8356], ["O", 0.0361, 0.8214, 0.1176], ["O", 0.4886, 0.6411, 0.1038], ["O", 0.1313, 0.7549, 0.379], ["Ca", 0.7333, 0.3076, 0.6168], ["Ca", 0.1476, 0.8623, 0.9273], ["O", 0.1579, 0.6827, 0.8796], ["Er", 0.1335, 0.2101, 0.652], ["O", 0.6, 0.6806, 0.5095], ["N", 0.7411, 0.6152, 0.2258], ["O", 0.2306, 0.4509, 0.9608], ["Ca", 0.8457, 0.7334, 0.8116], ["Ca", 0.3576, 0.9869, 0.6551], ["O", 0.3023, 0.1855, 0.0186], ["Ca", 0.0778, 0.3939, 0.0726], ["Ca", 0.0436, 0.6475, 0.0276], ["Ca", 0.3869, 0.2128, 0.4757], ["Er", 0.009, 0.689, 0.5012], ["O", 0.5871, 0.8767, 0.9974], ["Ca", 0.9072, 0.0929, 0.7436], ["N", 0.1777, 0.0026, 0.2482], ["O", 0.8934, 0.8285, 0.4105], ["Ca", 0.912, 0.3539, 0.8121], ["Ca", 0.257, 0.7321, 0.726], ["Ca", 0.3201, 0.6312, 0.0035], ["O", 0.4579, 0.3771, 0.1124], ["Ca", 0.0486, 0.9466, 0.411], ["O", 0.6308, 0.8722, 0.2806], ["O", 0.3283, 0.2003, 0.3018], ["O", 0.6823, 0.9329, 0.5185], ["O", 0.6918, 0.1159, 0.0026], ["O", 0.9719, 0.5204, 0.1619], ["O", 0.5259, 0.3789, 0.3195], ["O", 0.9207, 0.2779, 0.6387], ["O", 0.6666, 0.6727, 0.7866], ["O", 0.5232, 0.9558, 0.7484], ["N", 1.0, 0.0435, 0.5774], ["O", 0.8204, 0.3194, 0.9751], ["O", 0.6536, 0.5079, 0.9979], ["O", 0.0058, 0.5308, 0.4241], ["Er", 0.3691, 0.3401, 0.969], ["Ca", 0.5257, 0.4977, 0.4729], ["O", 0.9859, 0.4873, 0.9213], ["Er", 0.9349, 0.1862, 0.4856], ["Er", 0.4085, 0.3479, 0.6814], ["Er", 0.2881, 0.0274, 0.0942], ["O", 0.9649, 0.0976, 0.3234], ["O", 0.0097, 0.204, 0.1147], ["Er", 0.0086, 0.0086, 0.1497], ["Er", 0.1618, 0.4537, 0.5202], ["O", 0.5378, 0.2744, 0.5633], ["O", 0.2747, 0.9049, 0.8011], ["O", 0.1632, 0.3709, 0.2313], ["O", 0.7135, 0.1422, 0.7375], ["O", 0.4547, 0.0366, 0.4922], ["O", 0.7688, 0.3635, 0.2106], ["O", 0.3835, 0.7945, 0.5918], ["Ca", 0.5203, 0.8579, 0.4512], ["Ca", 0.121, 0.5471, 0.2768], ["O", 0.3111, 0.1755, 0.6436], ["O", 0.8269, 0.9709, 0.16], ["Er", 0.5237, 0.7083, 0.6746], ["N", 0.7389, 0.4393, 0.461], ["Ca", 0.7208, 0.7377, 0.3768], ["O", 0.498, 0.5229, 0.6642], ["Ca", 0.4862, 0.2095, 0.1908], ["Ca", 0.847, 0.8886, 0.5941], ["Er", 0.8145, 0.2108, 0.1167], ["Ca", 0.3425, 0.4009, 0.2706], ["N", 0.3112, 0.4988, 0.4317], ["O", 0.3651, 0.8177, 0.3235], ["O", 0.6691, 0.1484, 0.2394], ["O", 0.2107, 0.3837, 0.6817], ["Ca", 0.1239, 0.1842, 0.9614], ["Er", 0.8477, 0.4943, 0.3159], ["O", 0.1145, 0.2651, 0.468], ["Er", 0.1376, 0.2048, 0.2908], ["Ca", 0.6641, 0.2533, 0.883], ["Er", 0.1968, 0.8037, 0.2178]]}, "structure_after_r2scan": {"lattice_angstrom": [[11.733, -0.106, -0.03], [-0.106, 12.085, 0.027], [-0.03, 0.027, 12.113]], "sites_fractional": [["Ca", 0.3616, 0.0079, 0.3328], ["O", 0.1189, 0.0174, 0.0094], ["O", 0.457, 0.0215, 0.169], ["Ca", 0.7694, 0.0067, 0.3561], ["Er", 0.8299, 0.4968, 0.0364], ["O", 0.84, 0.6815, 0.9937], ["O", 0.3146, 0.853, 0.0422], ["Er", 0.5993, 0.4905, 0.823], ["O", 0.0454, 0.207, 0.8097], ["O", 0.8844, 0.6977, 0.6281], ["O", 0.4226, 0.7091, 0.8384], ["O", 0.7443, 0.4251, 0.7532], ["O", 0.8448, 0.9089, 0.787], ["O", 0.201, 0.6471, 0.1449], ["Ca", 0.4763, 0.8074, 0.1758], ["Ca", 0.1369, 0.5103, 0.8119], ["Er", 0.5842, 0.5078, 0.1639], ["Er", 0.6141, 0.0847, 0.5953], ["Ca", 0.6362, 0.6963, 0.9782], ["Ca", 0.7494, 0.5693, 0.6092], ["O", 0.1515, 0.6271, 0.5976], ["Ca", 0.8452, 0.7785, 0.155], ["Ca", 0.6868, 0.9843, 0.856], ["Er", 0.429, 0.876, 0.8894], ["Er", 0.6415, 0.9967, 0.1316], ["Er", 0.6795, 0.2935, 0.3599], ["O", 0.748, 0.1663, 0.4788], ["Ca", 0.2971, 0.6937, 0.4573], ["N", 0.4902, 0.3396, 0.8382], ["O", 0.0326, 0.8232, 0.1222], ["O", 0.4877, 0.6414, 0.101], ["O", 0.1315, 0.7615, 0.383], ["Ca", 0.7409, 0.3107, 0.6104], ["Ca", 0.1413, 0.8638, 0.928], ["O", 0.1517, 0.6844, 0.8791], ["Er", 0.1308, 0.2206, 0.6532], ["O", 0.5985, 0.6801, 0.5133], ["N", 0.7384, 0.6138, 0.2269], ["O", 0.2285, 0.4509, 0.9613], ["Ca", 0.8539, 0.7262, 0.8111], ["Ca", 0.3547, 0.993, 0.6593], ["O", 0.3071, 0.1866, 0.025], ["Ca", 0.0709, 0.3894, 0.0716], ["Ca", 0.0416, 0.649, 0.0321], ["Ca", 0.3818, 0.2131, 0.4789], ["Er", 0.0087, 0.6865, 0.4971], ["O", 0.5882, 0.8765, 0.9985], ["Ca", 0.9138, 0.0835, 0.745], ["N", 0.1799, 0.0016, 0.2459], ["O", 0.8929, 0.8263, 0.4162], ["Ca", 0.9116, 0.3486, 0.8126], ["Ca", 0.2493, 0.7382, 0.7244], ["Ca", 0.3182, 0.6338, 0.0027], ["O", 0.4552, 0.381, 0.1122], ["Ca", 0.0511, 0.9464, 0.4142], ["O", 0.6328, 0.8737, 0.2807], ["O", 0.329, 0.1993, 0.3028], ["O", 0.6819, 0.9402, 0.524], ["O", 0.6905, 0.1149, 0.003], ["O", 0.9711, 0.5182, 0.1596], ["O", 0.5287, 0.3762, 0.3178], ["O", 0.9387, 0.2889, 0.6304], ["O", 0.6669, 0.665, 0.7828], ["O", 0.5214, 0.9687, 0.7554], ["N", 0.0003, 0.0442, 0.5776], ["O", 0.8196, 0.3194, 0.978], ["O", 0.6507, 0.5077, 0.996], ["O", 0.0077, 0.5319, 0.4188], ["Er", 0.3672, 0.342, 0.9709], ["Ca", 0.528, 0.4922, 0.4712], ["O", 0.9803, 0.4884, 0.9191], ["Er", 0.9398, 0.1842, 0.4854], ["Er", 0.4073, 0.3446, 0.6838], ["Er", 0.2875, 0.0254, 0.0929], ["O", 0.969, 0.0975, 0.3263], ["O", 0.0066, 0.1985, 0.1145], ["Er", 0.0088, 0.0091, 0.1522], ["Er", 0.1588, 0.4553, 0.5195], ["O", 0.5375, 0.2739, 0.5686], ["O", 0.2708, 0.9068, 0.8021], ["O", 0.1612, 0.3657, 0.2265], ["O", 0.7234, 0.1421, 0.7366], ["O", 0.4533, 0.0389, 0.4968], ["O", 0.7768, 0.3595, 0.2134], ["O", 0.3842, 0.7942, 0.5954], ["Ca", 0.5201, 0.8594, 0.4592], ["Ca", 0.1271, 0.5416, 0.2742], ["O", 0.3094, 0.1791, 0.6486], ["O", 0.8256, 0.9747, 0.1603], ["Er", 0.5186, 0.6967, 0.6763], ["N", 0.7391, 0.4415, 0.4582], ["Ca", 0.7191, 0.7345, 0.3759], ["O", 0.4975, 0.518, 0.6662], ["Ca", 0.4849, 0.2109, 0.1854], ["Ca", 0.8466, 0.8842, 0.5957], ["Er", 0.8135, 0.2097, 0.1166], ["Ca", 0.3431, 0.3968, 0.2716], ["N", 0.3072, 0.5003, 0.4271], ["O", 0.3654, 0.8192, 0.3233], ["O", 0.6695, 0.1491, 0.2377], ["O", 0.2126, 0.3877, 0.6797], ["Ca", 0.124, 0.1832, 0.9636], ["Er", 0.8479, 0.4952, 0.3119], ["O", 0.122, 0.2633, 0.4652], ["Er", 0.1391, 0.2028, 0.2905], ["Ca", 0.6622, 0.2478, 0.8801], ["Er", 0.1941, 0.8061, 0.2228]]}, "run_times": ["r²SCAN and HSE06 on the channel's crystal in our DFT code (8 atoms): 8 s on 16 vCPUs (Intel Xeon).", "melt, quench and vibrations of the glass with PET-MAD, 6 runs (107 atoms): 1,813 to 2,863 s each on 4 vCPUs (AMD EPYC).", "r²SCAN relaxation of the glass in our DFT code, 6 runs (107 atoms): 202 to 1,010 s each on 16 vCPUs (Intel Xeon).", "levels of the glass in our DFT code, once with HSE06 and twice with dielectric-dependent PBE0, 6 runs (107 atoms): 439 to 686 s each on 16 vCPUs (AMD EPYC, Intel Xeon).", "melt and quench of the insulator on the channel with PET-MAD, 10 runs (276 atoms): 507 to 1,521 s each on 16 vCPUs (AMD EPYC, Intel Xeon).", "r²SCAN relaxation of the stack in our DFT code, 10 runs (372 atoms): 309 to 930 s each on 16 vCPUs (AMD EPYC, Intel Xeon)."]}